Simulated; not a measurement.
{"formula": "Mg2Ru5SnSi2", "space_group": "P4/mbm", "property": "relaxed structure and formation energy", "method": {"name": "r²SCAN", "program": "dft", "known_error": "On alloys and other crystals with few anions or none in our tests, it missed measured formation enthalpies by 0.05 eV per atom and volumes by 1.5% on average. Its competing phases and elements may have used any of our builds. Put on one zero, their energies agreed within 0.13 meV per atom in nine of ten, but about one magnetic run in fifty ended in another state."}, "notes": ["A learned potential took the relaxation's first steps, and DFT finished it. No distortion of lower symmetry was looked for, except any that an order of spins or orbitals brings, so the crystal may be unstable against one.", "The values with spin–orbit coupling rest on a further run, with no atom moved and the spins started along c. All the others leave it out.", "The hull is built from a list of measured and predicted phases of these elements, in the same method. Most of those were relaxed by a learned potential and then loosely by DFT, which in a few left the potential's cell as it was.", "In our tests the cohesive energies of 22 transition metals missed by 0.4 eV per atom on average, and a compound carries its elements' errors in proportion.", "The states at the Fermi level are averaged over about 0.1 eV.", "A label such as Ru1 counts that element's sites, in the structure's order.", "Our list of phases has no other structure of this formula, so none was compared.", "r²SCAN puts grey tin, the reference for Sn, about 0.1 eV per atom too far below white tin, the metal (against the real difference in Mehl et al., arXiv:2010.07168). So a metal's formation energy can be about 0.1 eV too high for each Sn atom, as our fit to measured intermetallics also finds, with a wide scatter. That changes its energy above the hull only where elemental Sn is a competing phase.", "The magnetic orders were compared without spin–orbit coupling, which is strong on Ru, and can change which is lowest."], "caution": "Some of these results are doubtful; see the notes after them.", "structure": {"cell": {"a": 9.79, "c": 3.188}, "sites": [["Mg", "4g", 0.1708, 0.6708, 0], ["Ru", "2c", 0, 0.5, 0.5], ["Ru", "8j", 0.0748, 0.2063, 0.5], ["Sn", "2a", 0, 0, 0], ["Si", "4g", 0.3727, 0.8727, 0]], "relaxed_in": "r²SCAN", "before_relaxation": {"source": "a calculated one from the Alexandria database", "space_group": "P4/mbm", "cell": {"a": 9.901, "c": 3.19}, "sites": [["Mg", "4g", 0.1721, 0.6721, 0], ["Ru", "2c", 0, 0.5, 0.5], ["Ru", "8j", 0.0713, 0.208, 0.5], ["Sn", "2a", 0, 0, 0], ["Si", "4g", 0.3725, 0.8725, 0]]}}, "values": {"formation_energy_eV_per_atom": -0.307, "energy_above_hull_meV_per_atom": 75, "cohesive_energy_eV_per_atom": 5.06, "band_gap_eV": 0.0, "states_at_fermi_level_per_eV_per_atom": 0.61, "unenhanced_sommerfeld_coefficient_mJ_per_K2_per_mol_of_atoms": 1.44, "density_g_per_cm3": 7.92, "volume_Å3_per_atom": 15.27, "magnetic_order": "ferromagnetic", "kind_of_order_is_decided_in_this_method": false, "net_moment_μB_per_formula_unit": 1.47, "formation_energy_with_spin_orbit_eV_per_atom": -0.305, "band_gap_with_spin_orbit_eV": 0.0, "states_at_fermi_level_with_spin_orbit_per_eV_per_atom": 0.62, "dimensions_of_bonding": 3, "is_polar": false, "nearest_neighbours_Å": {"Ru–Si": 2.34, "Ru–Sn": 2.67, "Mg–Si": 2.8}, "neighbours": {"Mg": "3 Si (1 at 2.80 and 2 at 2.95 Å), 10 Ru (2 at 2.85, 4 at 2.98 and 4 at 3.13 Å) and 2 Mg at 3.19 Å", "Ru1": "4 Si at 2.38 Å, 4 Mg at 2.85 Å and 4 Ru at 2.97 Å", "Ru2": "2 Si at 2.34 Å (86° apart), 2 Sn at 2.67 Å, 6 Ru at 2.97 to 3.19 Å and 4 Mg (2 at 2.98 and 2 at 3.13 Å)", "Sn": "8 Ru at 2.67 Å [cube]", "Si": "6 Ru (4 at 2.34 and 2 at 2.38 Å) and 3 Mg (1 at 2.80 and 2 at 2.95 Å)"}, "shortest_distances_of_other_pairs_Å": {"Sn–Sn": 3.19, "Si–Si": 3.19, "Mg–Sn": 3.63, "Sn–Si": 3.86}, "lowest_mixture_of_other_formulas": [{"formula": "MgRu4Si3", "space_group": "P4/mmm", "share_of_atoms": 0.533, "formation_energy_eV_per_atom": -0.582, "structure_is_from": "Alexandria"}, {"formula": "MgRuSn", "space_group": "P4/nmm", "share_of_atoms": 0.3, "formation_energy_eV_per_atom": -0.215, "structure_is_from": "OQMD"}, {"formula": "Ru", "share_of_atoms": 0.111}, {"formula": "Mg3Ru2", "space_group": "P4_132", "share_of_atoms": 0.056, "formation_energy_eV_per_atom": -0.138, "structure_is_from": "the Materials Project"}], "energy_above_that_mixture_meV_per_atom": 75}, "notes_on_the_results": {"notes": ["The formation energy is relative to hcp Mg, hcp Ru, grey Sn and diamond Si.", "The magnetic order is undecided, since the lowest states are too close to rank with confidence. DFT often gives a metal weak moments that the real one lacks, so this one's may not be real."]}, "run_times": {"relaxation_and_ground_state": ["The learned potential PET-MAD, first guess at the structure, which DFT may not use (20 atoms): 8 s on 4 vCPUs (AMD EPYC).", "r²SCAN single point, 4 runs (20 atoms): from 17 s (108 k-points, light settings) to 33 s (108 k-points, spin-polarised, light settings) on 4 vCPUs (Intel Xeon), summing to 1.7 min.", "r²SCAN single point, 27 runs (spin-polarised): from 10 s (20 atoms, 108 k-points, light settings) to 83 s (40 atoms, 144 k-points) on 16 vCPUs (Intel Xeon), summing to 14 min.", "r²SCAN relaxation, 4 runs (spin-polarised): from 35 s (20 atoms, 126 k-points, 6 steps) to 2.1 min (40 atoms, 144 k-points, 5 steps) on 16 vCPUs (Intel Xeon), summing to 4.6 min.", "r²SCAN single point, 11 runs (spin-polarised, light settings): from 63 s to 3.6 min (both of those: 20 atoms, 108 k-points) on 16 vCPUs (Intel Xeon), summing to 23 min.", "r²SCAN single point with band energies (20 atoms, 288 k-points, bands at 102 k-points, spin-polarised): 48 s on 16 vCPUs (Intel Xeon).", "r²SCAN single point with density of states (20 atoms, 81 k-points, 648-point k-mesh for the density of states, spin-polarised): 26 s on 16 vCPUs (Intel Xeon).", "r²SCAN+SOC single point with density of states (20 atoms, 81 k-points, 648-point k-mesh for the density of states): 83 s on 16 vCPUs (Intel Xeon).", "Together these used 12 vCPU-hours."]}}